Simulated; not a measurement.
{"formula": "Ge3N4", "space_group": "P31c", "property": "point defect", "of": {"defect": "Ni on Ge's site", "site": ["Ge", "6c", 0.0823, 0.5115, 0]}, "method": {"name": "r²SCAN supercell at one k-point, searched from several starting structures in PBEsol, corrected for its size, and set against HSE06's band edges", "program": "VASP 6.6.1, with our DFT code for the band edges and the permittivity, and pydefect 0.10.1 for the correction", "known_error": "Twenty-nine levels of Ti to Cu, nearly all in tetrahedral semiconductors, were 0.2 eV from measured ones on average, but both in gaps of over 3.5 eV were 0.8 too high; formation energies were 0.5 eV off for Schottky and Frenkel pairs, nearly all in halides, and a like calculation of neutral oxygen vacancies was 0.8 eV off."}, "notes": ["The remaining notes are on the crystal's structure and ground state.", "The gap in r²SCAN is typically 20 to 30% too narrow, by our tests."], "caution": "Some of these results are doubtful; see the notes after them.", "values": {"host_band_gap_eV": 3.8, "stable_charges": [1, 0, -1, -2], "further_charges_may_be_stable": true, "transition_levels": [{"charges": "+1/0", "above_valence_band_eV": 0.45, "below_conduction_band_eV": 3.35}, {"charges": "0/-1", "above_valence_band_eV": 1.25, "below_conduction_band_eV": 2.55}, {"charges": "-1/-2", "above_valence_band_eV": 2.98, "below_conduction_band_eV": 0.81}], "formation_energy_with_fermi_level_at_valence_band_top_eV": {"+2": 3.85, "+1": 3.69, "0": 4.14, "-1": 5.39, "-2": 8.37}, "formation_energy_with_fermi_level_in_mid_gap_eV": 3.49, "growth_for_these_energies": {"chemical_potentials_from_elements_at_0_K_eV": {"Ni": -0.53, "Ge": 0.0}, "in_equilibrium_with": ["elemental Ge", "solid NiGe from the Materials Project"]}, "unpaired_electrons": {"+1": 1, "0": 2, "-1": 3, "-2": 2}, "capture_of_a_carrier": {"charge_before": 0, "captures": "electron", "zero_phonon_line_eV": 2.55, "relaxation_energy_eV": 0.45, "mean_phonon_energy_meV": 86, "huang_rhys_factor": 5.3, "classical_barrier_to_nonradiative_capture_eV": 2.43, "emission_peak_if_radiative_eV": 2.09, "emission_width_at_300_K_eV": 0.48}}, "structure": {"cell": {"a": 8.215, "c": 5.94}, "sites": [["Ge", "6c", 0.0823, 0.5115, 0], ["Ge", "6c", 0.0859, 0.8326, 0.2963], ["N", "2a", 0, 0, 0.2972], ["N", "2b", "1/3", "2/3", 0.9391], ["N", "6c", 0.0032, 0.6835, 0.0428], ["N", "6c", 0.0447, 0.3884, 0.2722]], "relaxed_in": "r²SCAN", "starting_structure": "a calculated one from the Materials Project"}, "ground_state": {"method": "r²SCAN", "program": "our DFT code", "energy_above_hull_meV_per_atom": 0, "magnetic_order": "none"}, "notes_on_the_results": {"notes": ["Charges from +2 to −4 were calculated, in a supercell of 84 atoms whose images lie 10.1 Å apart. There, at one mean-value k-point, away from Γ, VASP relaxed 37 defect structures with PBEsol, and then, with r²SCAN, the best at each charge that the defect held. A relaxation stops, often at its first step in the second functional, once it is predicted to gain under 4 meV more in the first or 8 meV in the second, and that gain is counted. One that runs out of steps may have up to 50 meV left. The size correction (after Kumagai and Oba) uses a static permittivity of 9.1 to 9.2 by axis. Of two sites it is on the one that is lowest at a charge of −2, by 0.19 eV in PBEsol. Its other charges were started only there, and on another site its levels may differ.", "Aligned by the mean electrostatic potential, HSE06's valence-band top lies 0.63 eV below r²SCAN's, and its conduction-band bottom 0.32 eV above r²SCAN's, whose gap is 2.84 eV with the supercell's settings. Unless it is said below, a deep level stays put while those edges move, so its depth changes by that edge's shift.", "At a charge of −2, with two unpaired electrons and 84% of the atoms' spin on one Ni, it has 4 N at 1.89 to 1.96 Å, where Ge had 4 N at 1.84 Å. At a charge of −1, with three unpaired electrons and 68% of the atoms' spin on one Ni, it has 4 N at 1.86 to 1.91 Å, where Ge had 4 N at 1.84 Å. At a charge of 0, with two unpaired electrons and 68% of the atoms' spin on one Ni, it has 4 N at 1.80 to 1.87 Å, where Ge had 4 N at 1.84 Å. At a charge of +1, with one unpaired electron and 58% of the atoms' spin on one Ni, it has 4 N at 1.75 to 1.86 Å, where Ge had 4 N at 1.84 Å.", "By these energies the crystal can't form from N₂ at 1000 K and 1 bar (−1.03 eV for N), so the growth that needs the least of that gas is taken, whether or not it is the best.", "At a charge of 0 the defect can capture an electron from the conduction-band bottom, which frees 2.55 eV. The atoms then move, by 1.1 amu^½ Å in mass-weighted distance, and give 0.45 eV to phonons, so the emission peaks at 2.09 eV. Of that relaxation, 0.18 eV is the correction for the cell's size, mostly for the ions' polarisation beyond it. The motion and its forces are only those within the cell. By the forces that set off that motion, the phonons' mean energy is 86 meV, and so the Huang–Rhys factor is 5.3. That makes the band 0.46 eV wide at half its height in the cold, and 0.48 eV at 300 K. The two states' parabolas cross 2.4 eV up, which is the classical barrier to capture without light. Any error in HSE06's gap passes into these energies. Stiff modes rule the phonons' mean energy, so the Huang–Rhys factor is a lower bound. This isn't the light of a transition within Ni's own d or f shells, which wasn't calculated. In our tests in GaN, this method's emission peaks were 0.15 to 0.9 eV too low.", "Where Ni has a partly filled d or f shell, its levels are less sure, since r²SCAN misplaces such a shell. At a charge of +2 a state with two unpaired electrons lay lowest in PBEsol, but had some of its charge in a band. So the one that was kept, with no unpaired electrons, may be an excited state, and that charge more stable than it seems.", "With the Fermi level at the valence-band top, the formation energy is 13.34 eV at a charge of −3 and 18.35 eV at −4. By these runs those charges are never stable, and in a larger cell the defect may not keep them.", "At a charge of +2, where it isn't stable, the last carriers may be the band's own, which only so small a cell holds near the defect. The level (+1/0) lies inside r²SCAN's own valence band, and would leave the gap if it moved with that edge to HSE06's. Only the nearest neighbours are listed, so longer bonds may be left out. HSE06 often makes so wide a gap too narrow, by a few tenths of an eV or, in the widest, by over 2 eV, so levels may lie further from one edge or both than is given, and one just inside the true gap may be missed. The edges' error also passes into the formation energies of charged states, and of those with a shallow or localised carrier."]}, "run_times": {"this_property": ["Our DFT code, r²SCAN single point (28 atoms, 36 k-points): 20 s on 4 vCPUs (AMD EPYC).", "Our DFT code, HSE06 single point with band energies (28 atoms, 36 k-points, bands at 1 k-point): 1.8 min on 16 vCPUs (AMD EPYC).", "Our DFT code, r²SCAN single point with band energies (28 atoms, 80 k-points, bands at 4 k-points): 23 s on 4 vCPUs (AMD EPYC).", "Our DFT code, r²SCAN DFPT Γ-point phonons, permittivity and Born charges with their ground state (28 atoms, 80 k-points, further k-points of its own for the field's response): 2.8 min on 16 vCPUs (AMD EPYC).", "pydefect, finite-size charge corrections, 42 runs: 2 to 3 s each on 4 vCPUs (AMD EPYC), summing to 2.0 min.", "Its runs, timed or not, include those on the perfect crystal, and any on an element, but not those behind its hull of competing phases."]}}